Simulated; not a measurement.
{"formula": "Y2Be2SiO7", "space_group": "P-42_1m", "property": "orbital make-up of the electronic states", "method": {"name": "r²SCAN, with Löwdin's projections of the states", "program": "our DFT code", "known_error": "In our tests on 61 crystals, our DFT code and VASP agreed within 0.05 eV on a centre and 1 point on a share nine times in ten, but another choice of orbitals often changes a share by 10 to 60% of itself, and typically moves a centre by 0.1 eV, or by 0.3 for an early metal's d and 0.7 for a metal's p."}, "notes": ["Our DFT code projects the states on free atoms' orbitals, made orthogonal by Löwdin's method, and our own script averages over energy, so counts and shares are approximate.", "A shell's centre is the mean energy of the middle 80% of its filled states, over all its element's atoms, and its marks are the means around their 10% and 90% points. Its count includes its share of the bonds, so a formally empty shell has one too.", "What a shell has below the lowest energy that is counted, as in the 2s bands of N, O and F, is left out, so its count can be short.", "Energies are from the valence-band top, and states are counted down to −12 eV. A shell may have gaps between its marks, so its centre is a mean and needn't be a level. Weight in a distant band can pull a mark far out, and the centre too.", "The shares of the highest filled and the lowest empty state are means over any states that are degenerate with them. Those within 0.3 eV can differ, since a flatter band nearby can outweigh that state.", "The rest of the states lies in shells that aren't named, such as most elements' outer s, or in no orbital, as between the atoms. At the lowest empty state it is so large that the named shells are a poor description. Most metals' empty p shells aren't projected on, so their neighbours' counts and shares take in part of that weight.", "The d shell of Y is wide enough to take in part of the neighbours' states, so its weight in the filled states can be too high.", "The remaining notes are on the crystal's structure and ground state.", "The gap in r²SCAN is typically 20 to 30% too narrow, by our tests."], "structure": {"cell": {"a": 7.285, "c": 4.754}, "sites": [["Y", "4e", 0.1591, 0.6591, 0.4932], ["Be", "4e", 0.3631, 0.8631, 0.0407], ["Si", "2a", 0, 0, 0], ["O", "2c", 0, 0.5, 0.8186], ["O", "4e", 0.3584, 0.8584, 0.7087], ["O", "8f", 0.0814, 0.1626, 0.8007]], "relaxed_in": "r²SCAN", "starting_structure": "a measured one from the Crystallography Open Database"}, "values": {"filled_shells": {"Y 4d": {"electrons_per_atom": 1.1, "centre_eV": -2.21, "lower_mark_eV": -4.7, "upper_mark_eV": -0.5}, "Si 3p": {"electrons_per_atom": 0.9, "centre_eV": -4.37, "lower_mark_eV": -5.4, "upper_mark_eV": -2.6}, "O 2p": {"electrons_per_atom": 5.0, "centre_eV": -2.15, "lower_mark_eV": -4.8, "upper_mark_eV": -0.3}}, "shares_within_0.3_eV_of_the_valence_band_top_percent": {"O 2p": 94, "Y 4d": 3, "the rest": 3}, "shares_within_0.3_eV_of_the_conduction_band_bottom_percent": {"Y 4d": 51, "O 2p": 10, "the rest": 38}, "shares_of_the_highest_filled_state_percent": {"O 2p": 97, "the rest": 3}, "shares_of_the_lowest_empty_state_percent": {"Y 4d": 40, "O 2p": 8, "the rest": 52}}, "ground_state": {"method": "r²SCAN", "program": "our DFT code", "energy_above_hull_meV_per_atom": 0, "magnetic_order": "none"}, "run_times": {"this_property": ["Our DFT code, r²SCAN single point with density of states (24 atoms, 96 k-points, 768-point k-mesh for the density of states): 34 s on 16 vCPUs (AMD EPYC)."]}}